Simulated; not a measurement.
{"formula": "Pt7Cu2", "space_group": "P-31m", "property": "electric field gradients and quadrupole couplings", "method": {"name": "r²SCAN", "program": "dft", "known_error": "These runs use's own PAW data, which differ from the ground state's."}, "notes": ["The gradients are for atoms at rest. Vzz is the tensor's principal value of largest size. A coupling is the size of eQVzz/h, for the isotope's tabulated quadrupole moment Q (Stone, IAEA, INDC(NDS)-0833, 2021). A site's number counts its element's sites in the structure's order.", "Spin–orbit coupling is left out, which can move the gradients at and beside Pt. In our tests it moved some heavy elements' by next to nothing, and Bi's in Bi₂Se₃ by over half."], "caution": "Some of these results are doubtful; see the notes after them.", "values": {"sites": {"Pt1": {"Vzz_1e21_V_per_m2": -3.55, "asymmetry": 0.0, "Vzz_axis": "along c"}, "Pt2": {"Vzz_1e21_V_per_m2": -2.99, "asymmetry": 0.67, "Vzz_axis": "at 32° to its shortest bond (to Cu)"}, "Cu": {"Vzz_1e21_V_per_m2": -0.12, "asymmetry": 0.0, "isotope": "63Cu", "quadrupole_coupling_size_MHz": 0.643, "highest_NQR_line_MHz": 0.321}}}, "structure": {"cell": {"a": 4.737, "c": 6.75}, "sites": [["Pt", "1a", 0, 0, 0], ["Pt", "6k", 0.3351, 0, 0.3236], ["Cu", "2c", "1/3", "2/3", 0]], "relaxed_in": "r²SCAN", "starting_structure": "a calculated one from the Alexandria database"}, "ground_state": {"method": "r²SCAN", "program": "dft", "energy_above_hull_meV_per_atom": 25, "magnetic_order": "none"}, "notes_on_the_results": {"notes": ["At Pt2, a coarser mesh of k-points changes the gradient by 5%.", "By Löwdin's projections in the DFT code, Pt1's d orbitals hold 9.05 electrons, and dxy + dx²−y² − (dxz + dyz)/2 − dz² is +0.18, with z along the axis of Vzz; Pt2's d orbitals hold 8.98 electrons, and dxy + dx²−y² − (dxz + dyz)/2 − dz² is −0.16, with z along the axis of Vzz. These counts move charge from anions to cations, so they compare only between sites with like neighbours, and to about 0.03 electron. A positive imbalance makes Vzz more positive, but uneven p orbitals, which aren't counted, often outweigh it.", "The gradient at Pt1 and Pt2 is what is left of large parts that cancel.", "At Cu, a coarser mesh of k-points may change the gradient by up to a quarter, or by 0.04 × 10²¹ V/m² where it is small.", "We haven't compared a gradient at Pt1 and Pt2 with measurement, so the known error doesn't cover it."]}, "run_times": {"this_property": ["r²SCAN single point with electric field gradients (9 atoms, 3,072 k-points): 78 s on 4 vCPUs (Intel Xeon).", "r²SCAN single point with electric field gradients on a coarser k-mesh as a check (9 atoms, 1,536 k-points): 55 s on 4 vCPUs (Intel Xeon).", "r²SCAN single point (9 atoms, 648 k-points): 33 s on 4 vCPUs (AMD EPYC).", "Together these used 11 vCPU-minutes."]}}